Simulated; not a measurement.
{"formula": "LaPdGa2Ge", "space_group": "Imm2", "property": "phonon-limited electrical resistivity", "method": {"name": "An attempt at harmonic phonons and their coupling to the electrons by linear response in r²SCAN, without spin–orbit coupling", "program": "dft", "known_error": "In our tests, several metals that have been made had an imaginary phonon in PBEsol, and of the 48 that didn't, three had one in r²SCAN."}, "structure": {"cell": {"a": 4.235, "b": 4.306, "c": 10.732}, "sites": [["La", "2a", 0, 0, 0], ["Pd", "2b", 0, 0.5, 0.2532], ["Ga", "2a", 0, 0, 0.6202], ["Ga", "2b", 0, 0.5, 0.7462], ["Ge", "2a", 0, 0, 0.3852]], "relaxed_in": "r²SCAN", "starting_structure": "a calculated one from the Alexandria database"}, "values": {"resistivity_300K_microohm_cm": null}, "ground_state": {"method": "r²SCAN", "program": "dft", "energy_above_hull_meV_per_atom": 13, "magnetic_order": "none"}, "notes_on_the_results": {"notes": ["No value is given. In r²SCAN it has an imaginary harmonic phonon, of 4.9i meV at q = (0, 0, 1) in the reciprocal axes of the cell that is given. The crystal may distort, or be held by its atoms' own motion, or the functional may be wrong. A mode this small can also come from too few k-points. In that phonon, Ga has 40% of the atoms' mean square displacement, Pd 36% and Ge 20%. That displacement is 100% along a. Of the mean square motion between Ga and its nearest neighbours (Ga, Pd and Ge), 1% is along the bonds and the rest across them."]}, "run_times": {"this_property": ["r²SCAN single point, 2 runs (5 atoms): 12 s (120 k-points) and 22 s (864 k-points) on 4 vCPUs (Intel Xeon).", "r²SCAN relaxation (5 atoms, 432 k-points, 2 steps): 13 s on 4 vCPUs (Intel Xeon).", "r²SCAN DFPT electron–phonon coupling with its ground state, Boltzmann resistivity and Eliashberg equations, stopped early after an imaginary phonon (5 atoms, 432 k-points, 16-point q-mesh): 2.3 min on 60 vCPUs (AMD EPYC).", "Together these used 2.4 vCPU-hours."]}}